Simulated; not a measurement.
{"formula": "K4MnCl6", "space_group": "Im-3m", "property": "magnetic ordering temperature, exchange couplings and magnons", "method": {"name": "r²SCAN+U+rVV10 (U = 1.7 eV on Mn) fit to collinear orders' energies, with a classical Monte Carlo", "program": "The DFT code and UppASD 6.0.2", "known_error": "On oxides and fluorides with a U it was mostly too low, and came within a quarter of the measured ordering temperature for 7 of 9 in our first test but only 1 of 11 in a second, where it gave 0.1 to 2 times the measured one, and it was far too high for a ferromagnetic iodide."}, "notes": ["These values belong to the calculated collinear order, which may well not be the real one, and another order would have others.", "The couplings are from the energies of collinear orders, with the relaxed crystal held. 4 runs were made, in cells of up to 22 atoms. The k-meshes have 18 to 27 points.", "They are fitted to E = −Σ J e·e over pairs of unit vectors, so a positive J favours parallel spins. There are 2 couplings, out to 8.8 Å, which take in those of longer bonds. They have as many terms as there are energies, so nothing tests the fit.", "The model leaves out anisotropy, which can hold a collinear order against a small gain.", "The Curie–Weiss temperature is much rougher than an ordering temperature, and can have the wrong sign where couplings compete.", "A coupling's neighbours are the number of such pairs that an atom of its first site has, on average.", "With the same couplings, quantum spins S would have mean-field and Curie–Weiss temperatures (S + 1)/S times as large as these classical ones.", "With a U the couplings and magnons may still be too strong. Classical spins order too low, which can hide that in the temperature.", "The remaining notes are on the crystal's structure and ground state.", "A real form can lie above another if it is made at high pressure or temperature. DFT can also misrank two forms, as r²SCAN puts rutile above anatase, and hcp Co above bcc.", "In our tests on five chlorides and bromides, the gap in r²SCAN with a U was up to 1.5 eV too narrow.", "r²SCAN+U+rVV10 can choose the wrong magnetic order, or give one to a crystal that really has none."], "caution": "Some of these results are doubtful; see the notes after them.", "structure": {"cell": {"a": 8.789}, "sites": [["K", "8c", 0.25, 0.25, 0.25], ["Mn", "2a", 0, 0, 0], ["Cl", "12e", 0.2915, 0, 0]], "relaxed_in": "r²SCAN+U+rVV10 (U = 1.7 eV on Mn)", "starting_structure": "a calculated one from the Materials Project"}, "values": {"neel_temperature_K": null, "mean_field_temperature_K": null, "curie_weiss_temperature_K": -3.2, "model_keeps_the_order": false, "magnon_bandwidth_meV": null, "mean_spins_with_what_they_induce_μB": {"Mn": 5.0}, "chief_couplings": [{"pair": "Mn–Mn", "distance_Å": 7.61, "neighbours": 8, "spins": "half opposed", "J_meV": -0.01}, {"pair": "Mn–Mn", "distance_Å": 8.79, "neighbours": 6, "spins": "67% opposed", "J_meV": -0.13}]}, "measured": ["Measured on K4MnCl6 (K4CdCl6 type, R-3c): Curie-Weiss temperature -1.7 K (from data below 4 K, magnetic susceptibility).", "Measured on K4MnCl6 (K4CdCl6 type, R-3c): Curie-Weiss temperature -6 K (powder, fit between 13 and 80 K, magnetic susceptibility)."], "ground_state": {"method": "r²SCAN+U+rVV10", "program": "dft", "energy_above_hull_meV_per_atom": 65, "magnetic_order": "antiferromagnetic"}, "notes_on_the_results": {"notes": ["All of one atom's couplings add up to: Mn +0.25 meV. In such a sum each counts as positive where it favours this order. In the model, parallel spins lie 0.53 meV per spin above this order, with the structure held.", "Cooled in UppASD, the model ends in a spiral or canted state, 0.25 meV per spin below this order. That gain is 66.7% of the cooled state's energy. In that state the Mn–Mn pairs at 7.61 Å that are opposed in this order have a mean cosine of 0.00, and the Mn–Mn pairs at 8.79 Å that are parallel in this order have a mean cosine of −1.00.", "In a classical Monte Carlo (UppASD) the cooled state orders at 2.1 K, against 2.9 K in mean field. Since that state isn't the collinear order that was calculated, neither of its temperatures is given as a value. The order's stiffness depends on distant couplings, which stand in for all longer ones, so the Monte Carlo's figure is rough.", "The remaining notes are on the crystal's structure and ground state.", "The crystal lies 65 meV per atom above another structure of this formula, one built by analogy with a form of K₄MnBr₆, in space group R-3c.", "The spins lie 7.6 Å or more apart and hardly couple, so they would be paramagnetic at all but the lowest temperatures."]}, "run_times": {"this_property": ["r²SCAN+U+rVV10 single point, 2 runs (22 atoms, 18 k-points, spin-polarised): 9 to 13 s each on 16 vCPUs (AMD EPYC).", "r²SCAN+U+rVV10 single point, 2 runs (22 atoms, 3×3×3 k-mesh, spin-polarised): 18 to 20 s each on 4 vCPUs (AMD EPYC).", "UppASD, classical Heisenberg Monte Carlo temperature scan with the model's ground state (2 spins and 14 couplings per cell, supercells of some thousands of spins): 35 s on 16 vCPUs (AMD EPYC).", "Together these used 18 vCPU-minutes."]}}